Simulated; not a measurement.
{"material": "amorphous SiO₂/largely crystalline HfO₂ with an oxide layer of 75% Ta and 25% Ca", "family": "dipole layers between amorphous silica and largely crystalline hafnia", "design": {"dopant": "Ca", "codopant": "Ta", "share": 75}, "added_cations_1e14_per_cm2": {"Ca": 1.81, "Ta": 5.44}, "method": "Learned potentials made this structure. NEP89 quenched the two films, and PET-MAD relaxed them, and then, with every mass set to 25 u, melted the middle of the stack at 5000 K, held it at 3200 K for 4.5 ps, cooled it to 1400 K in 9 ps and then to 100 K, and relaxed it. r²SCAN at 500 eV (PAW, Γ point, dipole correction) then relaxed it for up to 12 steps, towards 0.12 eV/Å. Atoms tagged 0 stayed where the potentials put them, and those tagged 2 moved as one body. The undoped stacks' and crystalline oxides' values were calculated beforehand in the DFT code, with the same PAW files. A threshold shift is the vacuum step of a blank, which is the same stack with a layer of HfO₂, less this stack's.", "check_against_measurements": "This method missed its check: for six elements, differences between mean shifts were 0.32 V off, where 0.25 was allowed and predicting no change gives 0.44. That supports a large change's direction, and not its size. The other quantities are unchecked. No measured shift was compared for Ca.", "limits": "There is no silicon channel, gate metal or fixed charge, and the layer was put at the interface by hand. The potentials have no explicit long-range electrostatics. PET-MAD's energies favour large dipoles more than r²SCAN's do, so it probably exaggerates differences between layers. The slab's free faces can set its gap. The melt's height is fixed by an assumed volume for each oxide, which the added thickness mostly repeats.", "note": "This is one small glass. Its step scatters from glass to glass by 0.6 to 1.2 V, depending on the layer, so only the mean of many is a prediction. A state's shares are as the DFT code divides it among the atoms, and another division would give other shares.", "zero_of_the_shifts": "The blank only adds HfO₂ to HfO₂, which should shift nothing, yet its vacuum step lies 0.26 ± 0.05 V from that of the stack with no layer, for an unknown cause. So the zero of these shifts is unsure by about that much, and those from the blank were mostly more negative than the measured ones.", "threshold_shift_of_all_cells_V": {"mean": -0.268, "standard_error": 0.07, "cells": 128, "mean_from_the_stack_with_no_layer": -0.003}, "r2SCAN": {"vacuum_step_hafnia_less_silica_eV": -1.345, "slab_gap_eV": 3.455, "highest_filled_state_shares": {"O": 0.94, "Si": 0.05, "Hf": 0.0, "Ta": 0.0, "Ca": 0.01}, "lowest_empty_state_shares": {"O": 0.37, "Si": 0.02, "Hf": 0.05, "Ta": 0.55, "Ca": 0.0}, "threshold_shift_V": 0.079, "largest_force_left_eV_per_angstrom": 0.069, "dopants": {"Ca": {"effective_coordination_number": 5.25, "oxygen_bond_angstrom": 2.36, "share_of_its_oxygens_on_Si": 0.58, "share_of_its_oxygens_on_Hf": 0.25}, "Ta": {"effective_coordination_number": 4.56, "oxygen_bond_angstrom": 1.917, "share_of_its_oxygens_on_Si": 0.4, "share_of_its_oxygens_on_Hf": 0.4}}, "Si_O_Si_bridges": 42, "oxygens_on_one_Si": 12, "O_O_bonds": 0}, "structure_from_the_learned_potentials": {"cell_angstrom": [10.5, 10.5, 29.0], "elements": "O O Si O O O O O O Si Si O Si Si Si O O O Si O O O Si O O O Si Si O O Si O O O Si O Si O O Si O O O O O Si O Si O Si Si O O Si Si Si O O O O O Si O O O O Si Si O O O O Hf O O Hf Hf O O Hf O O O Hf O O O O O O O O O Hf O O O Hf Hf O O Hf O Hf O O Hf O Hf O Hf O O O Hf O Hf Hf O O O O O Hf Hf O Hf Hf Hf Hf O O O O O O Hf O O O O Hf O O O Ta Ta O Ta O O O O O Ta Ta O Ca O O O Ta O O O O Ca O O", "tags": "0111101110000010111110111110000101101110001000100110001101101110110101012112212111112221121122221122211112222121211112222211211211111122112222221111111111111111111111111", "positions_angstrom": [[4.499, 5.243, 7.843], [2.582, 3.076, 8.897], [5.036, 4.851, 14.123], [9.359, 4.593, 12.787], [3.466, 8.972, 14.171], [5.368, 9.921, 7.673], [8.377, 0.038, 14.013], [9.204, 0.392, 9.593], [9.311, 8.11, 9.085], [0.792, 3.009, 8.494], [7.914, 2.068, 6.219], [8.447, 5.785, 8.352], [2.76, 0.124, 5.479], [0.438, 2.083, 5.709], [8.951, 6.595, 9.636], [2.792, 8.955, 5.065], [1.474, 5.24, 12.177], [9.16, 9.223, 11.485], [4.225, 10.397, 14.236], [10.132, 5.733, 10.373], [0.856, 9.352, 9.83], [0.823, 3.657, 5.324], [8.538, 7.776, 12.156], [6.021, 0.964, 9.683], [2.377, 8.588, 11.834], [7.859, 2.69, 10.142], [2.566, 1.613, 12.4], [3.788, 9.513, 7.866], [1.086, 4.467, 7.775], [6.609, 2.054, 5.214], [2.963, 7.455, 5.896], [7.448, 8.23, 13.157], [4.731, 3.863, 5.589], [6.164, 2.033, 12.013], [3.863, 4.159, 9.074], [4.02, 1.155, 5.06], [2.972, 4.701, 11.79], [0.28, 10.335, 18.346], [9.566, 1.471, 11.949], [8.201, 5.135, 6.895], [9.337, 1.757, 5.466], [6.716, 5.608, 6.326], [1.427, 1.718, 13.602], [8.079, 3.522, 6.923], [2.84, 0.066, 7.098], [6.01, 0.874, 8.088], [5.226, 3.451, 9.732], [5.057, 2.26, 5.746], [9.622, 5.495, 6.125], [9.204, 1.836, 10.384], [6.243, 2.419, 10.501], [3.342, 8.028, 7.373], [1.396, 0.926, 5.018], [5.08, 5.308, 6.314], [2.236, 9.664, 10.591], [10.393, 5.579, 12.0], [7.493, 1.018, 7.41], [1.97, 0.658, 11.215], [4.179, 5.196, 12.762], [1.676, 6.366, 5.913], [3.337, 5.151, 10.274], [2.094, 8.465, 13.441], [10.394, 2.761, 9.761], [4.261, 6.503, 5.516], [3.43, 9.587, 9.491], [1.889, 7.131, 14.332], [0.707, 5.04, 6.262], [9.76, 9.403, 9.956], [0.707, 1.94, 7.291], [2.906, 3.075, 11.883], [5.08, 1.998, 7.359], [0.728, 9.414, 13.722], [9.032, 4.771, 22.442], [5.517, 10.264, 20.278], [7.193, 10.31, 18.334], [3.78, 2.185, 23.548], [7.28, 2.186, 23.55], [0.178, 4.094, 14.902], [5.529, 6.134, 23.923], [1.877, 9.024, 18.428], [2.001, 10.385, 20.305], [3.973, 7.431, 17.846], [9.07, 5.054, 20.309], [8.943, 8.983, 18.545], [0.276, 8.908, 22.166], [9.033, 3.329, 23.972], [3.78, 8.907, 22.164], [3.725, 10.016, 18.442], [7.317, 7.725, 18.346], [3.784, 6.186, 21.964], [4.504, 6.004, 15.172], [5.435, 7.538, 20.005], [7.274, 8.906, 22.165], [9.025, 10.02, 22.45], [7.278, 6.187, 21.964], [9.026, 0.886, 23.922], [1.947, 5.061, 20.233], [0.199, 6.433, 19.85], [5.528, 10.024, 22.453], [7.285, 3.657, 22.156], [2.029, 3.327, 23.966], [0.32, 1.138, 19.822], [5.71, 3.801, 16.763], [5.51, 3.83, 18.728], [7.315, 4.816, 18.525], [0.28, 6.188, 21.963], [5.533, 4.774, 22.441], [5.529, 0.889, 23.929], [0.277, 7.43, 23.553], [9.037, 10.31, 20.3], [3.779, 7.432, 23.552], [3.787, 4.814, 18.534], [9.024, 8.575, 23.977], [5.53, 5.096, 20.363], [9.065, 3.867, 18.124], [2.053, 7.587, 19.846], [7.329, 6.379, 19.883], [0.278, 2.184, 23.546], [2.028, 6.132, 23.919], [3.782, 3.656, 22.154], [2.028, 0.885, 23.92], [0.276, 0.937, 21.963], [3.784, 0.713, 15.535], [7.294, 1.014, 19.906], [7.275, 7.431, 23.554], [5.768, 2.302, 20.012], [1.937, 4.0, 18.263], [2.028, 10.019, 22.448], [5.533, 8.878, 18.471], [3.749, 6.389, 19.828], [8.707, 9.315, 16.441], [1.97, 2.331, 19.526], [8.95, 2.227, 19.336], [9.023, 7.601, 20.158], [3.786, 0.937, 21.965], [2.028, 8.574, 23.975], [3.811, 1.024, 19.767], [8.893, 6.293, 15.265], [7.276, 0.937, 21.966], [0.28, 3.657, 22.152], [5.525, 8.578, 23.982], [2.032, 4.771, 22.441], [9.029, 6.134, 23.921], [5.531, 3.331, 23.967], [7.93, 6.927, 10.866], [7.088, 10.097, 15.697], [10.099, 0.47, 13.527], [0.072, 7.778, 18.164], [4.69, 2.357, 16.155], [4.26, 2.157, 18.093], [5.811, 10.167, 14.13], [8.482, 3.686, 16.226], [5.832, 8.978, 16.432], [4.561, 3.327, 14.509], [8.541, 4.702, 14.607], [0.962, 2.638, 15.538], [10.223, 1.178, 15.262], [6.852, 10.396, 12.205], [2.098, 5.693, 16.772], [6.679, 4.834, 14.081], [3.815, 0.736, 12.913], [3.109, 6.974, 16.067], [2.654, 3.074, 16.336], [0.166, 5.05, 18.334], [9.961, 7.057, 12.61], [0.349, 2.758, 17.381], [10.404, 7.864, 15.651], [6.395, 1.281, 16.166], [2.014, 8.567, 16.503]]}, "structure_after_r2SCAN": {"cell_angstrom": [10.5, 10.5, 29.0], "elements": "O O Si O O O O O O Si Si O Si Si Si O O O Si O O O Si O O O Si Si O O Si O O O Si O Si O O Si O O O O O Si O Si O Si Si O O Si Si Si O O O O O Si O O O O Si Si O O O O Hf O O Hf Hf O O Hf O O O Hf O O O O O O O O O Hf O O O Hf Hf O O Hf O Hf O O Hf O Hf O Hf O O O Hf O Hf Hf O O O O O Hf Hf O Hf Hf Hf Hf O O O O O O Hf O O O O Hf O O O Ta Ta O Ta O O O O O Ta Ta O Ca O O O Ta O O O O Ca O O", "tags": "0111101110000010111110111110000101101110001000100110001101101110110101012112212111112221121122221122211112222121211112222211211211111122112222221111111111111111111111111", "positions_angstrom": [[4.499, 5.243, 7.843], [2.546, 3.051, 8.888], [4.876, 5.196, 13.902], [9.222, 4.832, 12.585], [3.303, 9.244, 14.054], [5.368, 9.921, 7.673], [8.206, 0.255, 13.857], [9.142, 0.575, 9.467], [9.186, 8.28, 8.914], [0.792, 3.009, 8.494], [7.914, 2.068, 6.219], [8.447, 5.785, 8.352], [2.76, 0.124, 5.479], [0.438, 2.083, 5.709], [8.906, 6.766, 9.519], [2.792, 8.955, 5.065], [1.373, 5.473, 12.103], [9.042, 9.384, 11.307], [4.074, 10.673, 14.071], [10.155, 6.031, 10.264], [0.759, 9.512, 9.662], [0.823, 3.657, 5.324], [8.423, 7.96, 12.006], [5.998, 1.018, 9.685], [2.221, 8.819, 11.721], [7.752, 2.846, 9.988], [2.398, 1.841, 12.228], [3.788, 9.513, 7.866], [1.086, 4.467, 7.775], [6.609, 2.054, 5.214], [2.963, 7.455, 5.896], [7.295, 8.408, 12.968], [4.731, 3.863, 5.589], [6.18, 2.168, 11.976], [3.781, 4.197, 9.031], [4.02, 1.155, 5.06], [2.838, 4.93, 11.642], [0.086, 10.751, 18.077], [9.412, 1.682, 11.838], [8.201, 5.135, 6.895], [9.337, 1.757, 5.466], [6.716, 5.608, 6.326], [1.259, 1.968, 13.426], [8.079, 3.522, 6.923], [2.84, 0.066, 7.098], [6.01, 0.874, 8.088], [5.104, 3.506, 9.745], [5.057, 2.26, 5.746], [9.622, 5.495, 6.125], [9.091, 2.005, 10.269], [6.182, 2.524, 10.46], [3.342, 8.028, 7.373], [1.396, 0.926, 5.018], [5.08, 5.308, 6.314], [2.112, 9.859, 10.46], [10.309, 5.827, 11.887], [7.493, 1.018, 7.41], [1.826, 0.878, 11.028], [4.059, 5.525, 12.525], [1.676, 6.366, 5.913], [3.166, 5.274, 10.097], [1.927, 8.745, 13.312], [10.318, 2.916, 9.718], [4.261, 6.503, 5.516], [3.38, 9.68, 9.465], [1.711, 7.402, 14.17], [0.707, 5.04, 6.262], [9.66, 9.568, 9.79], [0.707, 1.94, 7.291], [2.784, 3.307, 11.771], [5.08, 1.998, 7.359], [0.575, 9.692, 13.59], [8.837, 5.22, 22.164], [5.343, 10.704, 19.993], [7.012, 10.747, 18.01], [3.585, 2.634, 23.27], [7.085, 2.634, 23.272], [0.006, 4.397, 14.711], [5.334, 6.583, 23.645], [1.672, 9.437, 18.183], [1.79, 10.808, 20.032], [3.821, 7.806, 17.627], [8.875, 5.48, 20.044], [8.756, 9.393, 18.305], [0.081, 9.357, 21.888], [8.838, 3.778, 23.694], [3.585, 9.356, 21.885], [3.518, 10.414, 18.2], [7.112, 8.161, 18.131], [3.589, 6.634, 21.686], [4.334, 6.341, 14.952], [5.23, 7.974, 19.789], [7.079, 9.355, 21.887], [8.83, 10.469, 22.171], [7.083, 6.636, 21.686], [8.83, 1.334, 23.644], [1.743, 5.481, 19.952], [0.005, 6.844, 19.577], [5.333, 10.473, 22.174], [7.09, 4.106, 21.878], [1.834, 3.776, 23.688], [0.129, 1.578, 19.524], [5.554, 4.164, 16.493], [5.338, 4.246, 18.447], [7.137, 5.255, 18.234], [0.085, 6.637, 21.685], [5.338, 5.222, 22.163], [5.334, 1.338, 23.651], [0.082, 7.88, 23.274], [8.84, 10.744, 20.025], [3.584, 7.88, 23.274], [3.603, 5.191, 18.291], [8.829, 9.024, 23.699], [5.351, 5.526, 20.081], [8.862, 4.266, 17.843], [1.866, 7.999, 19.586], [7.135, 6.795, 19.617], [0.083, 2.633, 23.268], [1.833, 6.581, 23.641], [3.587, 4.105, 21.876], [1.833, 1.334, 23.641], [0.081, 1.386, 21.685], [3.614, 1.046, 15.326], [7.109, 1.438, 19.621], [7.08, 7.88, 23.275], [5.628, 2.752, 19.747], [1.74, 4.414, 18.006], [1.833, 10.468, 22.169], [5.333, 9.289, 18.252], [3.566, 6.798, 19.558], [8.531, 9.603, 16.225], [1.81, 2.742, 19.28], [8.748, 2.653, 19.067], [8.839, 8.024, 19.907], [3.591, 1.386, 21.687], [1.833, 9.023, 23.697], [3.602, 1.441, 19.495], [8.694, 6.545, 15.102], [7.081, 1.386, 21.688], [0.085, 4.106, 21.874], [5.33, 9.027, 23.703], [1.837, 5.22, 22.163], [8.834, 6.583, 23.643], [5.336, 3.78, 23.689], [7.867, 7.064, 10.735], [6.907, 10.441, 15.534], [9.926, 0.726, 13.417], [-0.12, 8.179, 17.918], [4.52, 2.716, 15.901], [4.107, 2.535, 17.845], [5.654, 10.411, 13.956], [8.284, 3.936, 15.971], [5.625, 9.318, 16.222], [4.382, 3.673, 14.26], [8.352, 4.982, 14.379], [0.801, 2.947, 15.335], [10.033, 1.495, 15.116], [6.701, 10.473, 12.025], [1.926, 6.087, 16.567], [6.509, 5.168, 13.835], [3.65, 0.954, 12.72], [2.967, 7.346, 15.852], [2.489, 3.439, 16.103], [-0.048, 5.452, 18.055], [9.849, 7.286, 12.523], [0.185, 3.116, 17.188], [10.225, 8.093, 15.484], [6.208, 1.656, 15.878], [1.842, 8.925, 16.283]]}, "run_times": ["melt and quench of 2 cells with the learned potential PET-MAD, 64 runs (169 atoms): 2,121 to 4,996 s each on 4 vCPUs (AMD EPYC, Intel Xeon).", "r²SCAN relaxation, 128 runs (169 atoms): 104 to 1,045 s each on 16 vCPUs (AMD EPYC, Intel Xeon).", "HSE06 single point, 4 runs (169 atoms): 406 to 755 s each on 16 vCPUs (AMD EPYC)."]}